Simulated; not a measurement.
{"material": "amorphous SiO₂/largely crystalline HfO₂ with an oxide layer of 75% Gd and 25% Zr", "family": "dipole layers between amorphous silica and largely crystalline hafnia", "design": {"dopant": "Zr", "codopant": "Gd", "share": 75}, "added_cations_1e14_per_cm2": {"Gd": 5.44, "Zr": 1.81}, "method": "Learned potentials made this structure. NEP89 quenched the two films, and PET-MAD relaxed them, and then, with every mass set to 25 u, melted the middle of the stack at 5000 K, held it at 3200 K for 4.5 ps, cooled it to 1400 K in 9 ps and then to 100 K, and relaxed it. r²SCAN in VASP at 420 eV (PAW, Γ point, dipole correction) then relaxed it for up to 12 steps, towards 0.12 eV/Å. Atoms tagged 0 stayed where the potentials put them, and those tagged 2 moved as one body. A threshold shift is the vacuum step of a blank, which is the same stack with a layer of HfO₂, less this stack's. The learned potential is poor for open 4f shells, so it melted Y in place of Gd, and only the DFT relaxation tells the two apart. There Gd is trivalent, with its 4f electrons held in the core, so their levels are left out of the gap. Our DFT code has no PAW file of Eu, Gd or Yb with 4f in the core, so VASP calculated these cells. The undoped ones are our DFT code's.", "check_against_measurements": "This method missed its check: for six elements, differences between mean shifts were 0.32 V off, where 0.25 was allowed and predicting no change gives 0.44. That supports a large change's direction, and not its size. The other quantities are unchecked. Measured with Gd alone, in other stacks: about −0.35 V from a cap of unknown dose, though +0.11 V without the gate's silicon overlayer (Caraveo-Frescas et al., Applied Physics Letters, 2012). No measured shift was compared for Zr.", "limits": "There is no silicon channel, gate metal or fixed charge, and the layer was put at the interface by hand. The potentials have no explicit long-range electrostatics. PET-MAD's energies favour large dipoles more than r²SCAN's do, so it probably exaggerates differences between layers. The slab's free faces can set its gap. The melt's height is fixed by an assumed volume for each oxide, which the added thickness mostly repeats.", "note": "This is one small glass. Its step scatters from glass to glass by 0.6 to 1.2 V, depending on the layer, so only the mean of many is a prediction. A state's shares are of its weight inside VASP's PAW spheres, and another division would give other shares.", "zero_of_the_shifts": "The blank only adds HfO₂ to HfO₂, which should shift nothing, yet its vacuum step lies 0.26 ± 0.05 V from that of the stack with no layer, for an unknown cause. So the zero of these shifts is unsure by about that much, and those from the blank were mostly more negative than the measured ones. This layer's mean shift is negative from the blank and positive from the stack with no layer, so the calculation doesn't show which way it moves a threshold.", "threshold_shift_of_all_cells_V": {"mean": -0.244, "standard_error": 0.07, "cells": 128, "mean_from_the_stack_with_no_layer": 0.021}, "r2SCAN": {"vacuum_step_hafnia_less_silica_eV": -0.562, "slab_gap_eV": 4.226, "highest_filled_state_shares": {"O": 0.94, "Si": 0.0, "Hf": 0.03, "Zr": 0.0, "Gd": 0.02}, "lowest_empty_state_shares": {"O": 0.13, "Si": 0.0, "Hf": 0.86, "Zr": 0.01, "Gd": 0.0}, "threshold_shift_V": -0.729, "largest_force_left_eV_per_angstrom": 0.18, "dopants": {"Gd": {"effective_coordination_number": 5.32, "oxygen_bond_angstrom": 2.315, "share_of_its_oxygens_on_Si": 0.37, "share_of_its_oxygens_on_Hf": 0.53}, "Zr": {"effective_coordination_number": 4.56, "oxygen_bond_angstrom": 2.055, "share_of_its_oxygens_on_Si": 0.3, "share_of_its_oxygens_on_Hf": 0.4}}, "Si_O_Si_bridges": 44, "oxygens_on_one_Si": 8, "O_O_bonds": 0}, "structure_from_the_learned_potentials": {"cell_angstrom": [10.5, 10.5, 29.0], "elements": "O Si O Si O O O Si Si Si Si O O O O O O O Si O O O O O O O O Si Si O O O Si Si Si Si O O O O O Si O Si Si O O Si O O O Si Si Si O O Si O O O O O O O O O O Si Si O O Si O O O Hf Hf O O O O Hf Hf O O Hf O O O Hf Hf O Hf O O O O O O Hf Hf Hf O Hf Hf O O O O O O O O O Hf Hf Hf O O O O Hf Hf O O O Hf O O Hf O Hf Hf O Hf O O O O Hf O O O O Zr Gd O O O O O O O O Gd Gd O O O Gd Gd O Zr O Gd", "tags": "000111001000100001110011001000101100001100001110000111111100111110111110122111221122221221111121112222111211111111122221222222111121212122122222111111111111111111111", "positions_angstrom": [[5.39, 8.342, 5.75], [2.246, 3.444, 5.834], [2.34, 6.485, 7.818], [2.028, 8.615, 11.735], [9.146, 5.365, 10.635], [5.257, 2.539, 10.434], [1.194, 2.421, 5.116], [0.856, 8.887, 6.332], [7.708, 4.899, 9.951], [4.861, 2.137, 6.448], [2.404, 6.354, 6.188], [0.125, 1.775, 7.441], [10.069, 9.684, 9.928], [1.341, 10.381, 5.894], [5.27, 7.155, 8.065], [6.27, 3.005, 6.46], [5.158, 4.375, 8.308], [3.014, 3.581, 9.922], [0.415, 0.456, 10.553], [2.834, 7.561, 15.073], [3.773, 2.955, 5.541], [7.704, 4.504, 8.344], [7.103, 1.655, 12.367], [1.897, 9.873, 14.455], [3.962, 6.274, 5.82], [1.108, 8.76, 7.93], [2.26, 8.006, 10.21], [6.443, 4.4, 7.313], [5.823, 9.786, 6.363], [7.312, 9.922, 5.774], [7.726, 10.446, 10.553], [1.628, 7.661, 5.594], [6.048, 7.186, 11.511], [4.722, 4.949, 13.087], [0.986, 2.712, 8.421], [5.941, 8.342, 8.921], [6.418, 5.698, 6.321], [5.719, 9.681, 7.992], [1.457, 10.182, 11.552], [0.969, 7.729, 12.594], [4.353, 1.982, 7.999], [0.433, 1.247, 5.938], [5.031, 0.62, 5.89], [8.786, 10.09, 6.327], [8.29, 0.58, 11.949], [5.355, 8.211, 10.414], [3.368, 8.748, 12.642], [1.553, 7.498, 8.831], [9.752, 8.802, 6.064], [9.444, 0.815, 5.475], [1.853, 4.984, 5.498], [2.323, 3.691, 11.452], [0.127, 5.198, 9.994], [3.267, 8.984, 14.299], [9.798, 1.207, 11.535], [1.666, 2.421, 12.097], [6.396, 2.86, 11.543], [7.605, 3.475, 10.69], [0.121, 3.906, 9.068], [8.699, 10.322, 7.942], [7.611, 8.299, 9.1], [6.665, 5.981, 10.502], [3.357, 4.35, 12.479], [0.292, 6.598, 9.266], [1.17, 1.526, 9.584], [2.088, 3.343, 7.432], [1.099, 4.869, 11.268], [8.521, 9.635, 9.381], [4.423, 3.143, 9.161], [4.637, 4.921, 14.702], [4.947, 6.382, 12.409], [5.295, 6.881, 6.463], [0.88, 0.492, 20.207], [7.83, 0.552, 23.88], [7.502, 9.302, 22.067], [4.878, 5.66, 19.74], [10.349, 2.278, 19.677], [0.83, 7.49, 20.111], [10.271, 0.557, 23.829], [4.973, 9.308, 21.87], [3.643, 0.825, 19.824], [7.854, 2.111, 15.086], [1.139, 4.052, 22.355], [2.579, 4.051, 23.882], [5.02, 7.556, 23.829], [8.976, 5.802, 23.455], [8.316, 3.36, 16.572], [7.83, 4.052, 23.884], [2.252, 2.302, 22.068], [2.363, 0.502, 18.306], [7.33, 7.671, 18.264], [0.63, 5.453, 14.769], [7.381, 4.007, 18.265], [6.143, 0.605, 20.319], [2.58, 0.551, 23.882], [6.325, 9.498, 18.301], [10.058, 1.458, 15.585], [3.578, 1.41, 16.906], [7.502, 2.303, 22.068], [3.724, 5.801, 23.456], [3.725, 9.3, 23.455], [6.389, 4.053, 22.357], [5.796, 2.145, 15.241], [9.852, 5.789, 19.644], [10.208, 9.044, 19.676], [2.252, 9.302, 22.067], [3.146, 4.374, 16.812], [5.84, 7.545, 19.994], [8.333, 5.859, 18.227], [0.919, 4.181, 20.253], [8.943, 3.804, 19.576], [6.261, 4.078, 20.218], [9.283, 1.083, 18.546], [5.827, 5.454, 17.98], [5.048, 2.301, 19.791], [1.138, 0.552, 22.356], [8.976, 2.302, 23.457], [10.271, 4.057, 23.826], [10.225, 2.309, 21.871], [8.777, 7.551, 20.039], [7.83, 7.552, 23.881], [1.14, 7.552, 22.354], [8.975, 9.302, 23.456], [2.58, 7.55, 23.88], [10.224, 9.311, 21.87], [10.223, 5.811, 21.87], [4.965, 9.545, 19.704], [9.205, 6.918, 13.916], [1.3, 2.515, 18.192], [2.175, 4.558, 18.605], [2.252, 5.8, 22.067], [9.574, 10.421, 16.854], [6.389, 7.552, 22.356], [9.16, 3.312, 13.998], [6.389, 0.551, 22.355], [8.924, 8.846, 18.004], [7.502, 5.801, 22.069], [10.271, 7.557, 23.826], [3.341, 6.271, 18.632], [3.725, 2.301, 23.457], [4.974, 2.308, 21.873], [5.02, 4.056, 23.828], [5.02, 0.554, 23.828], [4.973, 5.811, 21.872], [3.798, 2.952, 15.608], [4.418, 6.437, 16.402], [0.794, 9.799, 17.916], [5.908, 3.907, 12.66], [7.676, 0.232, 15.949], [9.886, 8.896, 15.451], [8.577, 10.343, 13.324], [3.708, 9.48, 18.115], [0.438, 5.291, 17.915], [6.541, 7.582, 16.341], [0.842, 1.137, 13.701], [5.471, 0.147, 16.579], [1.992, 2.644, 14.886], [4.644, 9.537, 14.907], [6.06, 2.427, 18.104], [9.807, 5.099, 13.058], [0.205, 3.685, 16.051], [7.033, 7.912, 12.496], [0.597, 7.55, 14.601], [3.723, 3.893, 19.775], [7.798, 8.49, 14.45]]}, "structure_after_r2SCAN": {"cell_angstrom": [10.5, 10.5, 29.0], "elements": "O Si O Si O O O Si Si Si Si O O O O O O O Si O O O O O O O O Si Si O O O Si Si Si Si O O O O O Si O Si Si O O Si O O O Si Si Si O O Si O O O O O O O O O O Si Si O O Si O O O Hf Hf O O O O Hf Hf O O Hf O O O Hf Hf O Hf O O O O O O Hf Hf Hf O Hf Hf O O O O O O O O O Hf Hf Hf O O O O Hf Hf O O O Hf O O Hf O Hf Hf O Hf O O O O Hf O O O O Zr Gd O O O O O O O O Gd Gd O O O Gd Gd O Zr O Gd", "tags": "000111001000100001110011001000101100001100001110000111111100111110111110122111221122221221111121112222111211111111122221222222111121212122122222111111111111111111111", "positions_angstrom": [[5.39, 8.342, 5.75], [2.246, 3.444, 5.834], [2.34, 6.485, 7.818], [2.031, 8.633, 11.682], [9.148, 5.399, 10.584], [5.275, 2.543, 10.409], [1.194, 2.421, 5.116], [0.856, 8.887, 6.332], [7.714, 4.905, 9.937], [4.861, 2.137, 6.448], [2.404, 6.354, 6.188], [0.125, 1.775, 7.441], [10.073, 9.644, 9.902], [1.341, 10.381, 5.894], [5.27, 7.155, 8.065], [6.27, 3.005, 6.46], [5.158, 4.375, 8.308], [3.02, 3.6, 9.898], [0.418, 0.449, 10.479], [2.779, 7.544, 14.921], [3.773, 2.955, 5.541], [7.704, 4.504, 8.344], [7.092, 1.632, 12.312], [2.026, 9.965, 14.392], [3.962, 6.274, 5.82], [1.108, 8.76, 7.93], [2.285, 7.998, 10.179], [6.443, 4.4, 7.313], [5.823, 9.786, 6.363], [7.312, 9.922, 5.774], [7.709, 10.414, 10.515], [1.628, 7.661, 5.594], [6.042, 7.176, 11.471], [4.734, 4.954, 13.036], [0.986, 2.712, 8.421], [5.941, 8.342, 8.921], [6.418, 5.698, 6.321], [5.719, 9.681, 7.992], [1.467, 10.196, 11.483], [0.951, 7.771, 12.524], [4.353, 1.982, 7.999], [0.433, 1.247, 5.938], [5.031, 0.62, 5.89], [8.786, 10.09, 6.327], [8.306, 0.597, 11.872], [5.347, 8.22, 10.402], [3.39, 8.758, 12.549], [1.553, 7.498, 8.831], [9.752, 8.802, 6.064], [9.444, 0.815, 5.475], [1.853, 4.984, 5.498], [2.313, 3.73, 11.413], [0.133, 5.224, 9.958], [3.291, 8.964, 14.202], [9.774, 1.238, 11.378], [1.558, 2.486, 11.992], [6.414, 2.865, 11.512], [7.642, 3.482, 10.683], [0.121, 3.906, 9.068], [8.699, 10.322, 7.942], [7.613, 8.269, 9.071], [6.641, 5.967, 10.461], [3.377, 4.307, 12.46], [0.269, 6.62, 9.221], [1.22, 1.5, 9.532], [2.088, 3.343, 7.432], [1.148, 4.957, 11.204], [8.524, 9.602, 9.364], [4.422, 3.145, 9.155], [4.679, 4.943, 14.644], [4.925, 6.389, 12.355], [5.295, 6.881, 6.463], [0.942, 0.462, 19.973], [7.875, 0.508, 23.636], [7.547, 9.258, 21.822], [4.938, 5.599, 19.525], [10.381, 2.254, 19.473], [0.887, 7.461, 19.893], [10.316, 0.513, 23.585], [5.019, 9.264, 21.626], [3.685, 0.783, 19.608], [7.871, 2.08, 14.93], [1.185, 4.008, 22.111], [2.624, 4.007, 23.638], [5.066, 7.512, 23.584], [9.021, 5.758, 23.211], [8.324, 3.368, 16.371], [7.875, 4.008, 23.64], [2.298, 2.258, 21.823], [2.386, 0.468, 18.124], [7.396, 7.658, 18.132], [0.652, 5.396, 14.619], [7.402, 3.974, 18.055], [6.167, 0.567, 20.081], [2.625, 0.507, 23.637], [6.335, 9.434, 18.117], [10.06, 1.467, 15.469], [3.589, 1.414, 16.757], [7.547, 2.259, 21.824], [3.77, 5.757, 23.212], [3.771, 9.256, 23.211], [6.435, 4.009, 22.112], [5.802, 2.125, 15.05], [9.87, 5.742, 19.444], [10.269, 9.003, 19.468], [2.297, 9.258, 21.823], [3.05, 4.355, 16.632], [5.904, 7.485, 19.785], [8.335, 5.823, 18.058], [0.948, 4.143, 20.037], [8.99, 3.767, 19.337], [6.306, 4.019, 19.989], [9.304, 1.07, 18.368], [5.841, 5.367, 17.762], [5.077, 2.255, 19.565], [1.184, 0.508, 22.112], [9.021, 2.258, 23.213], [10.316, 4.013, 23.581], [10.27, 2.265, 21.627], [8.836, 7.515, 19.833], [7.876, 7.508, 23.637], [1.185, 7.508, 22.109], [9.02, 9.258, 23.212], [2.625, 7.506, 23.635], [10.269, 9.267, 21.626], [10.269, 5.767, 21.626], [4.986, 9.505, 19.502], [9.197, 6.866, 13.892], [1.314, 2.505, 18.0], [2.22, 4.58, 18.439], [2.297, 5.757, 21.823], [9.596, 10.414, 16.701], [6.435, 7.508, 22.111], [9.13, 3.2, 13.785], [6.434, 0.507, 22.111], [8.94, 8.862, 17.844], [7.548, 5.757, 21.825], [10.316, 7.513, 23.582], [3.4, 6.264, 18.464], [3.77, 2.257, 23.213], [5.02, 2.264, 21.629], [5.065, 4.012, 23.584], [5.066, 0.51, 23.583], [5.019, 5.767, 21.628], [3.814, 2.947, 15.466], [4.473, 6.548, 16.277], [0.816, 9.781, 17.715], [5.938, 3.94, 12.603], [7.704, 0.211, 15.79], [9.942, 8.909, 15.314], [8.674, 10.381, 13.238], [3.705, 9.433, 17.928], [0.482, 5.333, 17.758], [6.616, 7.535, 16.215], [0.818, 1.111, 13.603], [5.494, 0.147, 16.432], [2.015, 2.632, 14.746], [4.729, 9.337, 14.824], [6.079, 2.395, 17.876], [9.773, 5.042, 12.958], [0.291, 3.652, 15.974], [7.085, 7.88, 12.406], [0.592, 7.485, 14.512], [3.768, 3.86, 19.541], [7.798, 8.49, 14.387]]}, "run_times": ["melt and quench of 2 cells with the learned potential PET-MAD, 64 runs (165 atoms): 2,067 to 12,737 s each on 4 vCPUs (AMD EPYC, Intel Xeon).", "r²SCAN relaxation in VASP, 128 runs (165 atoms): 1,001 to 4,158 s each on 16 vCPUs (AMD EPYC, Intel Xeon).", "HSE06 single point in VASP, 4 runs (165 atoms): 1,374 to 1,859 s each on 16 vCPUs (AMD EPYC, Intel Xeon)."]}